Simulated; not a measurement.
{"formula": "SrS2O6", "space_group": "R3", "property": "large polarons", "method": {"name": "r²SCAN+rVV10, by Fröhlich's model and Feynman's solution of it, from the band masses, the Born charges and the vibrations at Γ, with the response to a field in r²SCAN", "program": "dft", "known_error": "In our tests on six simple semiconductors and halides, the electrons' coupling lay within 20% of the value that follows from measurements in five (listed by Devreese, arXiv:cond-mat/0004497) and was half of it in CuCl (whose measured phonon we took from memory), and holes, edges of d or f bands and compounds of Pb, Bi or Po weren't tested."}, "notes": ["Masses are in electron masses, at the polar phonons' energy from each band edge, and α is the Fröhlich coupling. The model leaves out short-range forces, which can trap a carrier whatever its α.", "Here k is in the reciprocal vectors of the cell that is given.", "The remaining notes are on the crystal's structure and ground state.", "The gap in r²SCAN+rVV10 is typically 20 to 30% too narrow, by our tests."], "values": {"electron_frohlich_coupling": 3.61, "electron_polaron_binding_meV": 173, "electron_polaron_mass_m_e": 2.5, "hole_frohlich_coupling": 6.95, "hole_polaron_binding_meV": null, "hole_polaron_mass_m_e": null, "mean_longitudinal_polar_phonon_meV": 46}, "structure": {"cell": {"a": 5.883, "c": 16.484}, "sites": [["Sr", "3a", 0, 0, 0], ["S", "3a", 0, 0, 0.2676], ["S", "3a", 0, 0, 0.3981], ["O", "9b", 0.1297, 0.4009, 0.0859], ["O", "9b", 0.1393, 0.7419, 0.9128]], "relaxed_in": "r²SCAN+rVV10", "starting_structure": "a calculated one from the Alexandria database"}, "ground_state": {"method": "r²SCAN+rVV10", "program": "dft", "energy_above_hull_meV_per_atom": 138, "magnetic_order": "none"}, "notes_on_the_results": {"notes": ["ε∞ is 2.17 and ε₀ is 3.68, and 1/ε∞ − 1/ε₀, as a mean over directions, is 0.188. The longitudinal polar modes that screen most lie between 23 and 160 meV. One mean stands for them only roughly.", "Electrons, at Γ: the conductivity mass is 0.89, and α uses ⟨√m⟩² = 1.1. Summed over the polar modes, α is 3.61, and with a mean phonon of 45 meV the length √(ħ/2mω) is 8.9 Å. The polaron is bound by 173 meV, and its mass is 2.5. With the band's anisotropy, the coupling adds to the polaron's mass, to first order, as α = 4.41 would in a round band. By direction and band, the masses run from about 0.62 to 5.0 or more, so one mass stands for them only roughly.", "Holes, at the zone-boundary point k = (0, 0, 1.5): the conductivity mass is 2.4, and α uses ⟨√m⟩² = 3.8. Summed over the polar modes, α is 6.95, and with a mean phonon of 46 meV the length √(ħ/2mω) is 4.6 Å. The polaron is bound by 373 meV, and its mass is 92. With the band's anisotropy, the coupling adds to the polaron's mass, to first order, as α = 11.42 would in a round band. By direction and band, the masses run from about 0.72 to 14 or more, so one mass stands for them only roughly. The polaron's binding and mass count as no value, since so strongly coupled a carrier may well trap itself and hop, which a large polaron's model doesn't describe. Many carriers would lie further from the edge than the band was followed, so the conductivity mass and the polaron's mass are rough.", "Each band within 0.12 eV of an edge is calculated out to 0.4 Å⁻¹ from it, and interpolated smoothly between the calculated directions. The conductivity mass is from the carriers' mean squared speed in those bands, by Boltzmann's weights. Their kT is set to two fifths of the phonons' energy, so that a parabolic band's current would be carried at that energy.", "For the coupling and the range of masses, a band is taken as a parabola in each direction, which understates α and the polaron's mass where it flattens further out. Where it doesn't reach the phonons' energy, the parabola is fitted where it comes nearest to that, and is rough. In the coupling, a split-off band counts by its Boltzmann factor at 300 K, or is left out if it's over 0.04 eV away and flat in some direction. A polaron's mass is the conductivity mass times the factor that Feynman's whole solution gives for the ellipsoid that best fits its band."]}, "run_times": {"this_property": ["r²SCAN+rVV10 finite-difference Γ-point phonons with their ground state (9 atoms, 4×4×4 k-mesh): 30 s on 16 vCPUs (Intel Xeon).", "r²SCAN DFPT permittivity and Born charges with their ground state (9 atoms, 4×4×4 k-mesh, further k-points of its own for the field's response): 9 s on 16 vCPUs (Intel Xeon).", "r²SCAN+rVV10 single point with band energies, 2 runs (9 atoms, 4×4×4 k-mesh, bands at 77 k-points): 21 s each on 4 vCPUs (Intel Xeon).", "Together these used 13 vCPU-minutes."]}}